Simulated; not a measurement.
{"formula": "TbCoO3", "space_group": "Pnma", "property": "Bader charges", "method": {"name": "r²SCAN+U (U = 2.3 eV on Co), with Bader's analysis of the density", "program": "our DFT code", "known_error": "In our tests on ten compounds of lanthanides with 4f in the core, our DFT code's charge on the lanthanide was 0.03 to 0.08 e higher than VASP's, and no other element's differed by more."}, "notes": ["A Bader charge is not an oxidation state: in a salt it's usually smaller, and in an alloy it also counts how the atoms share the space.", "Our own script averages the atoms' charges, and gives any maximum of the density on a bond between two like atoms of a non-metal or metalloid to those atoms.", "The remaining notes are on the crystal's structure and ground state.", "Tb is calculated as trivalent, with its 4f electrons held in the core, so their moment and levels are left out. Its PAW file is pslibrary's, regenerated with an added f projector that was set by agreement with VASP.", "Tb's filled 4f level can really lie above the anions' bands, and narrow the gap greatly.", "In a compound of low-spin Fe, Co or Ni without moments, the gap in r²SCAN+U can be too wide as well as too narrow."], "caution": "The crystal's structure or ground state is in some doubt; see the notes after the results.", "structure": {"cell": {"a": 5.398, "b": 7.393, "c": 5.161}, "sites": [["Tb", "4c", 0.0655, 0.25, 0.4832], ["Co", "4a", 0, 0, 0], ["O", "4c", 0.4773, 0.25, 0.5923], ["O", "8d", 0.202, 0.5472, 0.6979]], "relaxed_in": "r²SCAN+U (U = 2.3 eV on Co)", "starting_structure": "a measured one from the Crystallography Open Database"}, "values": {"mean_charges_e": {"Tb": 2.2, "Co": 1.5, "O": -1.23}, "mean_basin_volumes_Å3": {"Tb": 12.8, "Co": 7.1, "O": 10.5}}, "ground_state": {"method": "r²SCAN+U", "program": "our DFT code", "energy_above_hull_meV_per_atom": 0, "magnetic_order_without_4f_moments": "none"}, "notes_on_the_results": {"notes": ["The remaining notes are on the crystal's structure and ground state.", "Learned potentials relaxed some other structures of this formula and put them higher, and DFT didn't calculate them, so one may still be lower."]}, "run_times": {"this_property": ["Our DFT code, r²SCAN+U single point with Bader charges (20 atoms, 200 k-points): 50 s on 4 vCPUs (AMD EPYC)."]}}